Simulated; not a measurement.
{"formula": "NaC2O2", "space_group": "P2_1/c", "property": "refractive index and optical absorption", "method": {"name": "r²SCAN by independent particles, moved to HSE06's gap, without excitons, local fields, phonons or spin–orbit coupling", "program": "dft", "known_error": "In our tests on 54 crystals with direct gaps over 1.2 eV, it missed the refractive index measured below the gap by 3% on average, while Abbe numbers were about a quarter too high, and absorption near the edge was often only half the measured."}, "notes": ["Local fields, which are strong in a molecule or a molecular ion, would lower the index most along its bonds, and can halve the birefringence, though they hardly changed a carbonate's.", "The remaining notes are on the crystal's structure and ground state.", "The gap in r²SCAN is typically 20 to 30% too narrow, by our tests."], "values": {"refractive_index_at_long_wavelengths": 1.77, "electronic_permittivity": 3.12, "refractive_index_at_589_nm": 1.82, "refractive_index_at_589_nm_by_polarisation": {"at 23° from a": 1.54, "along b": 1.92, "at 24° from c": 1.98}, "birefringence_at_long_wavelengths": 0.383, "birefringence_at_589_nm": 0.435, "abbe_number": 17, "onset_of_direct_absorption_at_1_per_μm_eV": 4.47, "onset_above_band_gap_eV": 0.41, "onset_of_direct_absorption_at_10_per_μm_eV": 4.59, "direct_absorption_at_589_nm_per_μm": 0, "efficiency_of_an_ideal_solar_cell_0.5_μm_thick_by_direct_absorption_percent": 0.0}, "structure": {"cell": {"a": 3.476, "b": 6.79, "c": 10.266, "beta": 91.38}, "sites": [["Na", "4e", 0.2098, 0.0614, 0.3492], ["C", "4e", 0.3884, 0.6418, 0.4999], ["C", "4e", 0.4009, 0.0193, 0.9047], ["O", "4e", 0.2595, 0.6865, 0.0048], ["O", "4e", 0.2846, 0.0507, 0.79]], "relaxed_in": "r²SCAN", "starting_structure": "a calculated one from the Materials Project"}, "ground_state": {"method": "r²SCAN", "program": "dft", "energy_above_hull_meV_per_atom": 265, "magnetic_order": "none"}, "notes_on_the_results": {"notes": ["Every transition is moved up by 1.17 eV, which makes the least direct gap 4.06 eV, as in HSE06. That is also its band gap.", "The transition across r²SCAN's least direct gap, at Γ, is forbidden or nearly so: its Kane energy 2|p|²/m is under 0.01 eV. The first transition at that point whose mean Kane energy is 1 eV or more lies 0.50 eV higher.", "Direct absorption that is under 1 per μm, but can still matter in a thick piece, begins at the least direct gap of 4.06 eV.", "Some polarisation reaches 1 per μm at 4.41 eV, and at 4.53 eV all of them do, a spread of 0.12 eV. The first polarisation lies at 33° from a and the last at 43° from a, 76° apart.", "Up to 11 eV, the mean ε₂, smoothed by 0.1 eV, has peaks of 11 at 5.2 eV, 0.33 at 7.0 eV and 4.8 at 8.5 eV.", "The onsets share the error of HSE06's gap. In our tests on crystals other than halides to which it gave 4 to 6 eV, HSE06 missed 14 measured band gaps by 0.4 eV on average, nearly always too narrow, and 28 edges of absorption by as much, either way."]}, "run_times": {"this_property": ["HSE06 single point with band energies (20 atoms, 48 k-points, bands at 4 k-points): 20 s on 16 vCPUs (AMD EPYC).", "r²SCAN single point with independent-particle optics (20 atoms, 64 k-points, 113 bands, k·p interpolation between the k-points): 55 s on 4 vCPUs (AMD EPYC).", "r²SCAN single point with independent-particle optics (20 atoms, 64 k-points, 1 k-point for the optics, 31 empty bands): 20 s on 4 vCPUs (AMD EPYC).", "Together these used 10 vCPU-minutes."]}}